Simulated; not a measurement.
{"formula": "MgZr3Rh4", "space_group": "R-3m", "property": "plasma frequency and Fermi velocity", "method": {"name": "r²SCAN", "program": "The DFT code and BoltzTraP2 26.3.1", "known_error": "In our tests on 28 metals, its plasma frequencies missed the measured ones by 13% in the median and were mostly too high, most of all in the magnets Fe and FeSn, at 1.7 and 2.6 times the measured."}, "notes": ["BoltzTraP2 interpolated the bands from 396 irreducible k-points. The sums over the Fermi surface are at 300 K, without spin–orbit coupling. The plasma frequency is Drude's, unscreened. All electrons are taken to have one mean free path λ, which isn't calculated. Correlations that make electrons heavier are left out."], "values": {"plasma_frequency_eV": 4.53, "rms_fermi_velocity_1e5_m_per_s": 4.21, "resistivity_times_mean_free_path_1e-16_ohm_m2": 10.8, "lowest_plasma_frequency_eV": 4.35, "highest_plasma_frequency_eV": 4.62, "resistivity_times_mean_free_path_along_best_axis_1e-16_ohm_m2": 10.5, "resistivity_times_mean_free_path_along_worst_axis_1e-16_ohm_m2": 11.3}, "structure": {"cell": {"a": 4.595, "c": 22.468}, "sites": [["Mg", "3a", 0, 0, 0], ["Zr", "3b", 0, 0, 0.5], ["Zr", "6c", 0, 0, 0.2553], ["Rh", "6c", 0, 0, 0.1287], ["Rh", "6c", 0, 0, 0.3791]], "relaxed_in": "r²SCAN", "starting_structure": "a calculated one from the Alexandria database"}, "ground_state": {"method": "r²SCAN", "program": "dft", "energy_above_hull_meV_per_atom": 37, "magnetic_order": "none"}, "notes_on_the_results": {"notes": ["The plasma frequency is 4.62 eV in the ab plane and 4.35 along c, with a root mean square of 4.53. On their own k-mesh, these sums have 0.76 states per eV and atom at the Fermi level.", "The resistivity times λ is 10.5 × 10⁻¹⁶ Ω m² in the ab plane and 11.3 along c, with a harmonic mean of 10.8."]}, "run_times": {"this_property": ["r²SCAN single point with band energies, 2 runs (8 atoms, 392 k-points): 11 s (bands at 58 k-points) and 15 s (bands at 144 k-points) on 4 vCPUs (AMD EPYC).", "r²SCAN single point with band energies, 3 runs (8 atoms, 392 k-points): from 7 s (bands at 320 k-points) to 8 s (bands at 396 k-points) on 16 vCPUs (AMD EPYC), summing to 23 s.", "BoltzTraP2, band interpolation and Boltzmann transport, 3 runs (8 atoms, 5 bands): from 3 s (58 irreducible k-points) to 5 s (396 irreducible k-points) on 4 vCPUs (AMD EPYC), summing to 12 s.", "Together these used 8.7 vCPU-minutes."]}}